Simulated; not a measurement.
{"step": "Ir(cyclo[C(CHCH3)CHCHCHCH])* → Ir* + cyclo[C(CHCH3)CHCHCHCH]*", "covered_by": "N*, 4 in the cell, or 3.9 a nm²", "face": "Ir(111)", "about": "Part of a network of reactions for the thermal atomic layer deposition of Ir on itself. The slab was cut from the crystal at rev-vdW-DF2's lattice (a = 3.859 Å), and is 11.1 Å thick, with its lowest 67% of atoms held. In rev-vdW-DF2's tests of this slab with Cl, CO and an adatom, a finer k-mesh than the energies' moved an energy of adsorption by up to 0.02 eV (1.0%), a wider cell (where the site was the same) by 0.05 eV (2.3%), and more held layers by 0.06 eV (2.9%), where the percentages are of those energies' mean size.", "method": "Plane-wave PAW DFT in our DFT code. rev-vdW-DF2 made the structures and vibrations, from starts that learned potentials proposed, and r²SCAN+rVV10, optB88-vdW and RPBE are single points on those structures. optB88-vdW is close kin to rev-vdW-DF2, so their agreement shows little. RPBE has no dispersion, so it binds large fragments too weakly, to the slab and to each other. A star marks what is adsorbed. Energies are electronic, with no zero-point energy unless they say so. PET-MAD ran with D3 dispersion. The slab is Ir96, with its lowest 64 atoms held, in a cell of 1.03 nm² by 30 Å, with a dipole correction. Its k-mesh is 2×2 shifted for structures and 3×3 shifted for energies, which are extrapolated from a Gaussian smearing of 0.2 eV. Each energy had a search for lower electronic states. rev-vdW-DF2's also tested for a magnet, and the other methods have spin only where it found one. In a bond or a structure the slab's atoms are marked (s) and the layer's (l), and z is from the slab's highest atom under the layer alone. Atoms count as bonded within 1.22 times the sum of their covalent radii plus 0.1 Å, and hollows of different stacking aren't told apart. Wavenumbers are with the slab held still, so by the reduced mass the stretch of a bond to one of its atoms is too low, by up to about half where that atom is much the lighter. The layer is held still too, so the stretch of a heavy atom's bond to one of its light atoms can be several times too low. The layer's copies are spectators, and whatever the equation names is added to them. Every structure has that same count, which stay whole on the slab but are arranged anew, and its energy is taken against the layer alone, as its own search arranged it, which needn't be the lowest way. What is added can squeeze the spectators into the rest of a small cell, which can cost more than on a wide face at this coverage. Only a metal atom that is added, bare or in a complex, may bond to spectators, and not if one of its ligands is their like. Any other bond to one counts as another species, and so as another step. Whether such a layer would form, or last at a process's temperature, isn't tested here. Each reactant and product is at its lowest found, in a cell of its own with the whole layer.", "the_layer_alone_in_rev-vdW-DF2": {"copies_by_their_bonds": {"N to 3 Ir": 4}}, "search": "The learned potential PET-MAD began 64 scans, tried tops in 64 further arrangements of the spectators, and refined the lowest. DFT tried 2 of its lowest paths, and a lower one may exist. Moves between sites, of the spectators too, are taken to be faster than the step.", "known_errors": ["Against 15 barriers of small molecules on Ru, Rh, Ir and NiAl, derived from measurements (three are those of functionals that match molecular beams, one of them RPBE), the mean absolute error was 0.41 eV (46% of the mean size) in rev-vdW-DF2, 0.50 (55%) in r²SCAN+rVV10, 0.35 (39%) in optB88-vdW and 0.16 (18%) in RPBE. On average rev-vdW-DF2 put the 7 from the gas 0.56 eV (77%) too low, the 5 splittings on the surface 0.29 eV (31%) too low and the 3 recombinations 0.28 eV (22%) too high. In rev-vdW-DF2, 29 differences between them of over 0.2 eV (0.87 on average) were 58% off, and 86% had the right sign. So rev-vdW-DF2 missed our pass mark (0.2 eV and 25%, with differences under 50% off and 85% right in sign). RPBE met it. Trends between faces are barely tested. No measured case had a halogen, a precursor or a large ligand, or was on Mo or a silicide.", "In all 26 whole reactions that were checked against tabulated enthalpies (of metal halides, carbonyls and RuO₄), all four methods put the way from the gaseous precursor to the film too far uphill, by a mean 1.6 to 1.9 eV a molecule (47% to 57% of the mean size). Their spread doesn't show this error, and how it's shared among the steps is unknown.", "That check is of clean faces. Among spectators only two values were checked, water's binding among O on Ru and CO's barrier to burning among O on Rh (with 0.44 of a layer, against the measured 0.5), and the mean absolute error was 0.18 eV (20% of the mean size) in rev-vdW-DF2, 0.33 (37%) in r²SCAN+rVV10, 0.18 (21%) in optB88-vdW and 0.27 (30%) in RPBE. These are too few for a pass.", "A lower arrangement may exist. A fragment that is no step's reactant has seldom had such a start.", "Of 161 random states and tops on covered faces, a search twice as long from another seed found one lower by over 0.1 eV for 29 (18%), by 1.12 eV at most, and only a higher one for 25. It found one for 1 of the 2 that had none.", "In 14 random cases with no spin in the narrower cells, VASP's r²SCAN+rVV10 gave the saddles' heights over their two ends within 0.008 eV of this program's on average (1.0% of their mean size), and 0.04 eV at worst."], "outcome": "The top is a saddle that was converged on DFT's forces, with a negative curvature along its mode. DFT relaxations from its two sides gave the structures before and after it. Those could stop at 0.05 eV/Å, so either may be a shelf and no true minimum. It's the highest point of a path of several stages, not all of which DFT followed.", "top_above_the_reactants_eV": {"covered": {"rev-vdW-DF2": 2.37, "r²SCAN+rVV10": 2.53, "optB88-vdW": 2.35, "RPBE": 2.83, "range": "0.48 eV, 19% of their mean size (0.18 eV without RPBE)"}, "clean": {"r²SCAN+rVV10": 1.29, "RPBE": 1.71}}, "top_above_the_products_eV": {"covered": {"rev-vdW-DF2": 2.01, "r²SCAN+rVV10": 2.1, "optB88-vdW": 1.96, "RPBE": 2.04, "range": "0.14 eV, 7% of their mean size (0.14 eV without RPBE)"}, "clean": {"r²SCAN+rVV10": 1.34, "optB88-vdW": 1.13}}, "reaction_energy_eV": {"covered": {"rev-vdW-DF2": 0.36, "r²SCAN+rVV10": 0.43, "optB88-vdW": 0.38, "RPBE": 0.8, "range": "0.44 eV, 89% of their mean size (0.07 eV without RPBE)", "signs": "agree"}, "clean": {"rev-vdW-DF2": -0.03, "r²SCAN+rVV10": -0.05, "optB88-vdW": 0.04, "RPBE": 0.49}}, "rise_of_the_top_from_the_clean_face_eV": {"r²SCAN+rVV10": 1.81, "optB88-vdW": 1.66, "RPBE": 1.7, "signs": "agree"}, "rates": {"about": "By transition-state theory, at kT/h over the highest in free energy of the top and the two sides, with no tunnelling, diffusion or count of equivalent paths. Where two fragments meet, a constant is per site, and is to be multiplied by both coverages. The adsorbate's atoms vibrate harmonically on a rigid slab, with imaginary modes and those under 50 cm⁻¹ raised to that, which understates the entropy of what is loosely bound. They leave out the layer's own vibrations and the entropy of its arrangements.", "°C": [200, 300, 400], "forward": {"rev-vdW-DF2_zero_point_change_to_the_top_eV": -0.04, "rev-vdW-DF2_prefactor_over_the_top_at_300_°C_per_s": "3.7e+12", "log10_rate_constant_per_s": {"rev-vdW-DF2": [-12.2, -7.9, -4.8], "r²SCAN+rVV10": [-14.0, -9.3, -6.0], "optB88-vdW": [-12.0, -7.7, -4.7], "RPBE": [-17.2, -12.0, -8.3], "range": [5.2, 4.3, 3.6], "range_without_RPBE": [2.0, 1.6, 1.3]}}, "backward": {"rev-vdW-DF2_zero_point_change_to_the_top_eV": -0.03, "rev-vdW-DF2_prefactor_over_the_top_at_300_°C_per_s": "2.4e+13", "log10_rate_constant_per_s": {"rev-vdW-DF2": [-7.7, -4.0, -1.4], "r²SCAN+rVV10": [-8.8, -4.9, -2.1], "optB88-vdW": [-7.3, -3.6, -1.1], "RPBE": [-8.1, -4.3, -1.6], "range": [1.5, 1.3, 1.0], "range_without_RPBE": [1.5, 1.3, 1.0]}}}, "in_rev-vdW-DF2": {"apart": {"Ir(cyclo[C(CHCH3)CHCHCHCH])*": "Ir to 3 Ir; C to 1 Ir", "Ir*": "Ir to 3 Ir; Ir to a spectator's N", "cyclo[C(CHCH3)CHCHCHCH]*": "C to 1 Ir (×5)"}, "along_the_path": {"before": {"eV_against_the_top_on_the_structures_mesh": -1.56, "parting_Ir1–C9_Å": 2.07, "bonded": "Ir to 4 Ir; C to 1 Ir (×3)"}, "top": {"eV_against_the_top_on_the_structures_mesh": 0.0, "parting_Ir1–C9_Å": 2.68, "bonded": "Ir to 3 Ir; C to 1 Ir (×4)"}, "after": {"eV_against_the_top_on_the_structures_mesh": -0.53, "parting_Ir1–C9_Å": 3.57, "bonded": "Ir to 3 Ir; C to 1 Ir (×4)"}}, "at_the_top": {"bonds_to_the_slab_Å": {"Ir1–Ir(s)": [2.42, 2.51, 2.76], "C6–Ir(s)": [2.2], "C8–Ir(s)": [2.32], "C9–Ir(s)": [2.3], "C15–Ir(s)": [2.16]}, "own_bonds_Å": {"C2–C6": 1.51, "C6–C8": 1.43, "C8–C9": 1.49, "C9–C11": 1.47, "C11–C13": 1.37, "C8–C15": 1.49, "C13–C15": 1.47}, "bader_charge_e": -0.02, "bader_charges_e": {"Ir1": 0.02, "C2": 0.03, "C6": -0.05, "C8": -0.06, "C9": -0.11, "C11": -0.04, "C13": -0.03, "C15": -0.09}, "work_function_eV": {"the_layer_alone": 5.93, "with_it": 4.6}, "wavenumbers_cm-1": "56i 61 89 99 120 163 177 199 231 262 276 322 394 443 581 588 642 716 780 816 872 888 910 915 950 979 1020 1021 1057 1089 1164 1202 1233 1310 1336 1361 1398 1431 1443 1469 2916 2971 2988 3001 3026 3044 3061 3124", "to_the_nearest_spectators_Å": ["H5–N(l) 2.34", "H16–N(l) 2.43", "H3–N(l) 2.85"], "structure_Å": "Ir1 0.00 0.00 1.92; C2 -2.42 4.51 3.19; H3 -3.29 5.17 3.03; H4 -2.11 4.61 4.25; H5 -2.75 3.48 3.02; C6 -1.26 4.93 2.32; H7 -1.00 5.98 2.45; C8 -0.12 4.09 2.13; C9 -0.05 2.63 2.42; H10 -0.94 2.18 2.87; C11 1.27 2.43 3.03; H12 1.61 1.51 3.50; C13 2.06 3.53 2.81; H14 3.11 3.64 3.08; C15 1.29 4.57 2.12; H16 1.46 5.61 2.42; Ir(s) -1.26 -0.20 -0.13; Ir(s) 1.54 -0.23 -0.04; Ir(s) 0.05 2.13 0.18; Ir(s) -1.23 4.58 0.15; Ir(s) 1.52 4.50 -0.02; N(l) -3.97 2.87 1.12; N(l) 1.47 7.67 1.11; N(l) -5.43 5.36 1.18"}}, "run_times": ["a search for a fragment's layers with the learned potential PET-MAD (116 atoms): 1,474 s on 16 vCPUs (AMD EPYC).", "anneals by molecular dynamics, and relaxations with a learned potential, and not DFT (100 atoms): 90 s on one shared H100.", "relaxations with a learned potential, and not DFT (100 atoms): 1 s on one shared H100.", "rev-vdW-DF2 relaxation of a slab in our DFT code, 5 runs (100 atoms): 60 to 102 s each on 16 vCPUs (AMD EPYC).", "rev-vdW-DF2 single point on a slab in our DFT code, with a search for lower electronic states, 4 runs (100 to 116 atoms): 46 to 758 s each on 16 vCPUs (AMD EPYC).", "a search for a fragment's poses with the learned potential PET-MAD (112 atoms): 1,034 s on 16 vCPUs (AMD EPYC).", "a search for a step's saddles with the learned potential PET-MAD, 2 runs (112 to 116 atoms): 2,083 to 5,837 s each on 16 vCPUs (AMD EPYC).", "a search for a fragment's poses among spectators with the learned potential PET-MAD (116 atoms): 596 s on 16 vCPUs (AMD EPYC).", "rev-vdW-DF2 search for a saddle and its ends in our DFT code, with the learned potential PET-MAD choosing the steps (116 atoms): 1,695 s on 16 vCPUs (AMD EPYC).", "r²SCAN+rVV10 single point on a slab in our DFT code, with a search for lower electronic states, 2 runs (100 to 116 atoms): 374 to 398 s each on 16 vCPUs (AMD EPYC, Intel Xeon).", "optB88-vdW single point on a slab in our DFT code, with a search for lower electronic states, 2 runs (100 to 116 atoms): 82 to 189 s each on 16 vCPUs (AMD EPYC, Intel Xeon).", "RPBE single point on a slab in our DFT code, with a search for lower electronic states, 2 runs (100 to 116 atoms): 123 to 135 s each on 16 vCPUs (Intel Xeon).", "rev-vdW-DF2 force constants of an adsorbate by finite differences in our DFT code, 3 runs (116 atoms): 893 to 2,129 s each on 16 vCPUs (AMD EPYC, Intel Xeon)."]}